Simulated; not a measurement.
{"formula": "Co2Ni", "space_group": "Pnma", "property": "plasma frequency and Fermi velocity", "method": {"name": "r²SCAN", "program": "The DFT code and BoltzTraP2 26.3.1", "known_error": "In our tests on 28 metals, its plasma frequencies missed the measured ones by 13% in the median and were mostly too high, most of all in the magnets Fe and FeSn, at 1.7 and 2.6 times the measured."}, "notes": ["BoltzTraP2 interpolated the bands from 4883 irreducible k-points. The sums over the Fermi surface are at 300 K, without spin–orbit coupling. The plasma frequency is Drude's, unscreened. All electrons are taken to have one mean free path λ, which isn't calculated. Correlations that make electrons heavier are left out.", "These are the figures of the magnetic order that is given, and can change much with that order.", "The remaining notes are on the crystal's structure and ground state.", "r²SCAN puts the magnetic metals Cr, Fe and Co too low in energy beside many of their compounds, so one that has been made can seem unstable, most of all where that element is among its competing phases.", "r²SCAN can give a metal moments that are too large, or that the real one lacks, and can choose the wrong order."], "structure": {"cell": {"a": 4.923, "b": 3.527, "c": 7.378}, "sites": [["Co", "4c", 0.1245, 0.25, 0.0847], ["Co", "4c", 0.1238, 0.25, 0.7532], ["Ni", "4c", 0.1234, 0.25, 0.419]], "relaxed_in": "r²SCAN", "starting_structure": "a calculated one from the Alexandria database"}, "values": {"plasma_frequency_eV": 6.46, "rms_fermi_velocity_1e5_m_per_s": 4.53, "resistivity_times_mean_free_path_1e-16_ohm_m2": 7.64, "lowest_plasma_frequency_eV": 6.35, "highest_plasma_frequency_eV": 6.64, "resistivity_times_mean_free_path_along_best_axis_1e-16_ohm_m2": 6.91, "resistivity_times_mean_free_path_along_worst_axis_1e-16_ohm_m2": 8.55, "spin_polarisation_of_current_percent": 66}, "ground_state": {"method": "r²SCAN", "program": "dft", "energy_above_hull_meV_per_atom": 23, "magnetic_order": "ferromagnetic"}, "notes_on_the_results": {"notes": ["The plasma frequency is 6.64 eV along a, 6.40 along c and 6.35 along b, with a root mean square of 6.46.", "The resistivity times λ is 6.91 × 10⁻¹⁶ Ω m² along a, 7.63 along b and 8.55 along c, with a harmonic mean of 7.64.", "The mean plasma frequency is 5.89 eV for the majority spin and 2.66 eV for the minority spin, which add in squares. In these sums the two spins have 0.13 and 0.70 states per eV and atom, with root-mean-square velocities of 10.3 and 2.03 × 10⁵ m/s. With one relaxation time, the current's spin polarisation is 66%, in favour of the majority spin.", "The remaining notes are on the crystal's structure and ground state.", "Another structure of this formula, one from Alexandria in space group Cmcm, lies 8 meV per atom below the crystal."]}, "run_times": {"this_property": ["r²SCAN single point with band energies, 35 runs (12 atoms, 700 k-points, spin-polarised): from 25 s (bands at 160 k-points) to 68 s (bands at 305 k-points) on 16 vCPUs (AMD EPYC), summing to 22 min.", "BoltzTraP2, band interpolation and Boltzmann transport, 4 runs (12 atoms): from 49 s (25 bands, 112 irreducible k-points) to 67 s (27 bands, 1,820 irreducible k-points) on 4 vCPUs (AMD EPYC), summing to 3.8 min.", "BoltzTraP2, band interpolation and Boltzmann transport (12 atoms, 27 bands, 4,883 irreducible k-points): 2.5 min on 32 vCPUs (Intel Xeon).", "Together these used 7.5 vCPU-hours."]}}